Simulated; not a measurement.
{"formula": "Pd3AgAu", "space_group": "C2/m", "property": "relaxed structure and formation energy", "method": {"name": "r²SCAN", "program": "dft", "known_error": "On alloys and other crystals with few anions or none in our tests, it missed measured formation enthalpies by 0.05 eV per atom and volumes by 1.5% on average. Its competing phases and elements may have used any of our builds. Put on one zero, their energies agreed within 0.13 meV per atom in nine of ten, but about one magnetic run in fifty ended in another state."}, "notes": ["A learned potential took the relaxation's first steps, and DFT finished it. No distortion of lower symmetry was looked for, except any that an order of spins or orbitals brings, so the crystal may be unstable against one.", "The values with spin–orbit coupling rest on a further run, with no atom moved and the spins started along c. All the others leave it out.", "The hull is built from a list of measured and predicted phases of these elements, in the same method. Most of those were relaxed by a learned potential and then loosely by DFT, which in a few left the potential's cell as it was.", "In our tests the cohesive energies of 22 transition metals missed by 0.4 eV per atom on average, and a compound carries its elements' errors in proportion.", "The states at the Fermi level are averaged over about 0.1 eV.", "A label such as Pd1 counts that element's sites, in the structure's order.", "The formation energy is relative to fcc Pd (ferromagnetic in r²SCAN, unlike the real metal; the moments lower that metal by about 10 meV per Pd atom), fcc Ag and fcc Au.", "Our list of phases has no other structure of this formula, so none was compared."], "caution": "Some of these results are doubtful; see the notes after them.", "structure": {"cell": {"a": 14.44, "b": 3.97, "c": 5.645, "beta": 101.51}, "sites": [["Pd", "4i", 0.0008, 0, 0.2549], ["Pd", "4i", 0.2002, 0, 0.3563], ["Pd", "4i", 0.4009, 0, 0.4506], ["Ag", "4i", 0.1991, 0, 0.8471], ["Au", "4i", 0.4001, 0, 0.9464]], "relaxed_in": "r²SCAN", "before_relaxation": {"source": "a calculated one from the Alexandria database", "space_group": "C2/m", "cell": {"a": 14.578, "b": 4.014, "c": 5.706, "beta": 101.45}, "sites": [["Pd", "4i", 0.0012, 0, 0.2551], ["Pd", "4i", 0.2002, 0, 0.3562], ["Pd", "4i", 0.401, 0, 0.451], ["Ag", "4i", 0.1989, 0, 0.847], ["Au", "4i", 0.4002, 0, 0.9467]]}}, "values": {"formation_energy_eV_per_atom": -0.069, "energy_above_hull_meV_per_atom": 14, "cohesive_energy_eV_per_atom": 3.79, "band_gap_eV": 0.0, "states_at_fermi_level_per_eV_per_atom": 0.91, "unenhanced_sommerfeld_coefficient_mJ_per_K2_per_mol_of_atoms": 2.15, "density_g_per_cm3": 13.07, "volume_Å3_per_atom": 15.86, "magnetic_order": "ferromagnetic", "kind_of_order_is_decided_in_this_method": false, "net_moment_μB_per_formula_unit": 0.22, "formation_energy_with_spin_orbit_eV_per_atom": -0.074, "band_gap_with_spin_orbit_eV": 0.0, "dimensions_of_bonding": 3, "is_polar": false, "nearest_neighbours_Å": {"Pd–Ag": 2.77, "Pd–Pd": 2.77, "Pd–Au": 2.8}, "neighbours": {"Pd1": "7 Pd at 2.77 to 2.87 Å, 4 Au (2 at 2.82 and 2 at 2.84 Å) and 1 Ag at 2.83 Å [cuboctahedron]", "Pd2": "4 Ag (1 at 2.77, 2 at 2.84 and 1 at 2.87 Å), 6 Pd at 2.78 to 2.84 Å and 2 Au at 2.82 Å [cuboctahedron]", "Pd3": "8 Pd (2 at 2.79, 5 at 2.81 and 1 at 2.84 Å), 2 Au at 2.80 and 2.84 Å and 2 Ag at 2.81 Å [cuboctahedron]", "Ag": "7 Pd at 2.77 to 2.87 Å, 3 Au (2 at 2.83 and 1 at 2.85 Å) and 2 Ag at 2.84 Å [cuboctahedron]", "Au": "8 Pd (1 at 2.80, 4 at 2.82 and 3 at 2.84 Å), 1 Au at 2.83 Å and 3 Ag (2 at 2.83 and 1 at 2.85 Å) [cuboctahedron]"}, "lowest_mixture_of_other_formulas": [{"formula": "Pd2AgAu", "space_group": "Imma", "share_of_atoms": 0.8, "formation_energy_eV_per_atom": -0.104, "structure_is_by_analogy": true}, {"formula": "Pd", "share_of_atoms": 0.2}], "energy_above_that_mixture_meV_per_atom": 14}, "notes_on_the_results": {"notes": ["The magnetic order is undecided, since the lowest states are too close to rank with confidence. DFT often gives a metal weak moments that the real one lacks, so this one's may not be real.", "Its states at the Fermi level have no value with spin–orbit coupling, since the ground state and the further runs with it and without it don't all have the same net moment, which may or may not be the coupling's doing.", "The moments vanish in a run with spin–orbit coupling, so the magnetic order that is given may exist only without it."]}, "run_times": {"relaxation_and_ground_state": ["The learned potential PET-MAD, first guess at the structure, which DFT may not use (10 atoms): 16 s on 4 vCPUs (AMD EPYC).", "r²SCAN single point, 2 runs (10 atoms): 12 s (200 k-points, light settings) and 15 s (72 k-points, spin-polarised) on 4 vCPUs (AMD EPYC).", "r²SCAN single point, 10 runs (10 atoms): from 12 s to 35 s (both of those: 200 k-points, spin-polarised, light settings) on 16 vCPUs (AMD EPYC), summing to 3.5 min.", "r²SCAN relaxation, 2 runs (10 atoms, 240 k-points, spin-polarised, 5 steps): 27 to 31 s each on 16 vCPUs (AMD EPYC).", "r²SCAN single point with band energies (10 atoms, 588 k-points, bands at 404 k-points, spin-polarised): 63 s on 16 vCPUs (AMD EPYC).", "r²SCAN single point with density of states (10 atoms, 135 k-points, 1,080-point k-mesh for the density of states, spin-polarised): 16 s on 16 vCPUs (AMD EPYC).", "r²SCAN+SOC single point with density of states (10 atoms, 135 k-points, 1,080-point k-mesh for the density of states): 76 s on 16 vCPUs (AMD EPYC).", "Together these used 1.9 vCPU-hours."]}}